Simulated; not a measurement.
{"formula": "LiPd2Ge", "space_group": "Fm-3m", "property": "sound speeds, the Debye temperature, and rough estimates of the thermal conductivity", "method": {"name": "Christoffel's equation for sound, starting from the crystal as relaxed in r²SCAN", "program": "VASP 6.6.1", "run_in": "r²SCAN", "by_quantity": ["Debye temperature, longitudinal speed of sound, transverse speed of sound: r²SCAN, from the elastic constants"], "in_general": "The elastic constants, from strained cells in the ground state's own method, give the speeds and the Debye temperature. Cahill's model gives the conductivity of a glass, and Slack's formula a rough one for the crystal, with no scattering calculated and the anharmonicity guessed from Poisson's ratio. In our test on 51 measured crystals, with r²SCAN's elastic constants, Slack's was typically off by a factor of 2.6, either way. The ground state's own program gives the stresses. Our own scripts fit the elastic constants to them, and apply the published formulas."}, "values": {"longitudinal_sound_speed_of_a_polycrystal_in_km/s": 4.5, "shear_sound_speed_of_a_polycrystal_in_km/s": 1.95, "Debye_mean_of_the_sound_speeds_in_km/s": 2.08, "highest_sound_speed_in_any_direction_in_km/s": 5.09, "lowest_sound_speed_in_any_direction_in_km/s": 1.06, "acoustic_impedance_of_a_polycrystal_in_MRayl": 39.9, "Debye_temperature_from_the_elastic_constants_in_K": 259, "least_lattice_thermal_conductivity_at_300_K_by_Cahill's_model_in_W/(m_K)": 0.75, "lattice_thermal_conductivity_at_300_K_by_Slack's_formula_in_W/(m_K)": null}, "structure": {"cell": {"a": 6.029}, "sites": [["Li", "4a", 0, 0, 0], ["Pd", "8c", 0.25, 0.25, 0.25], ["Ge", "4b", 0.5, 0.5, 0.5]], "relaxed_in": "r²SCAN", "starting_structure": "a calculated one from the Materials Project"}, "notes_on_the_results": {"notes": ["Sound, from the elastic constants by VASP's r²SCAN: in a polycrystal 4.50 km/s lengthwise and 1.95 in shear, from a bulk modulus of 135 GPa, a shear modulus of 33.6 GPa and a density of 8.86 g/cm³. Its acoustic impedance is 39.9 MRayl.", "The three waves' speeds in km/s are 4.09, 2.83 and 2.83 along a. Over all directions they range from 1.06 to 5.09.", "Debye temperature: 259 K, from a mean speed of 2.08 km/s, which is over the single crystal's directions and weights the slowest waves most.", "Cahill's model gives 0.75 W/(m K) at 300 K for the conductivity that its lattice would have as a glass, which is roughly the least that it could have.", "In r²SCAN it is a metal, whose electrons carry and scatter heat, so Slack's estimate is left out."]}, "run_times": {"this_calculation": ["The learned potential PET-OMat, finite-difference Hessian to precondition DFT's relaxation, 2 runs (4 atoms): 9 to 10 s each on 4 vCPUs (Intel Xeon).", "VASP, r²SCAN relaxation in a fixed cell for the elastic constants, 2 runs (4 atoms, 17×17×17 k-mesh, 2 steps): 14 to 15 min each on 16 vCPUs (AMD EPYC).", "Together these used 7.7 vCPU-hours."]}}